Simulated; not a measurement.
{"formula": "C8H4Cu2IN5", "space_group": "C2/c", "property": "Bader charges", "method": {"name": "r²SCAN+rVV10, with Bader's analysis of the density", "program": "our DFT code", "known_error": "In our tests on over 100 crystals, our DFT code's and VASP's mean charges of an element differed by 0.01 e in the median, and by about 0.3 e at most, in perchlorates, where our DFT code's match a calculation with all the electrons."}, "notes": ["Sites are numbered by element in the order of the structure's list, and are given only where an element's atoms differ by 0.05 e or more.", "A Bader charge is not an oxidation state: in a salt it's usually smaller, and in an alloy it also counts how the atoms share the space.", "Our own script averages the atoms' charges, and gives any maximum of the density on a bond between two like atoms of a non-metal or metalloid to those atoms.", "The values leave out spin–orbit coupling.", "The remaining notes are on the crystal's structure and ground state.", "r²SCAN binds monovalent Cu in halides too weakly against divalent Cu and the metal, by 0.3 to 0.5 eV for each Cu atom in our tests against measurement. So it makes the real CuCl, CuBr and CuI unstable, and halides with less Cu too stable.", "r²SCAN+rVV10 puts Cu's and Ag's filled d levels too high, so such a compound's gap is typically 0.6 to 1.1 eV too narrow, and can close."], "caution": "The crystal's structure or ground state is in some doubt; see the notes after the results.", "structure": {"cell": {"a": 20.699, "b": 8.647, "c": 11.743, "beta": 110.87}, "sites": [["Cu", "8f", 0.1543, -0.003, 0.2318], ["Cu", "8f", 0.2488, 0.3317, 0.4077], ["C", "8f", 0.0182, 0.1441, 0.5848], ["C", "8f", 0.0405, 0.2411, 0.9595], ["C", "8f", 0.0512, 0.3402, 0.0591], ["C", "8f", 0.0877, 0.2362, 0.8991], ["C", "8f", 0.1092, 0.4343, 0.0958], ["C", "8f", 0.1458, 0.331, 0.937], ["C", "8f", 0.1562, 0.4305, 0.0359], ["C", "8f", 0.1932, 0.3275, 0.8704], ["N", "8f", 0.0656, 0.064, 0.6276], ["N", "8f", 0.1954, 0.2155, 0.7927], ["N", "8f", 0.2307, 0.1075, 0.2045], ["N", "8f", 0.2387, 0.4391, 0.8727], ["N", "8f", 0.2423, 0.2605, 0.7457], ["H", "8f", 0.0145, 0.342, 0.1057], ["H", "8f", 0.0786, 0.1587, 0.823], ["H", "8f", 0.1181, 0.5108, 0.1729], ["H", "8f", 0.2016, 0.504, 0.0661], ["I", "8f", 0.1364, 0.1875, 0.3998]], "relaxed_in": "r²SCAN+rVV10", "starting_structure": "a measured one from the Crystallography Open Database"}, "values": {"mean_charges_e": {"Cu": 0.65, "C": 0.26, "N": -0.65, "H": 0.08, "I": -0.44}, "charges_of_unlike_sites_e": {"Cu1": 0.75, "Cu2": 0.55, "C1": 0.91, "C2": 0.11, "C3": 0.0, "C4": -0.01, "C5": 0.0, "C6": 0.03, "C7": -0.02, "C8": 1.01, "N1": -1.36, "N2": -0.75, "N3": -0.21, "N4": -0.75, "N5": -0.19}, "mean_basin_volumes_Å3": {"Cu": 13.4, "C": 10.2, "N": 12.3, "H": 6.0, "I": 43.9}}, "ground_state": {"method": "r²SCAN+rVV10", "program": "our DFT code", "energy_above_hull_meV_per_atom": 275, "magnetic_order": "none"}, "notes_on_the_results": {"notes": ["The basins leave out 3% of the cell, where the density is under 0.001 electrons per bohr³.", "The remaining notes are on the crystal's structure and ground state.", "Its volume ends 5% smaller than in the measured structure from which it began."]}, "run_times": {"this_property": ["Our DFT code, r²SCAN+rVV10 single point with Bader charges (80 atoms, 50 k-points): 82 s on 16 vCPUs (AMD EPYC)."]}}